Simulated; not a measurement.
{"material": "Ho on InGaP₂(110)", "family": "semiconductors under one contact", "design": {"semiconductor": "InGaP2", "face": "(110)", "contact": "Ho"}, "name": "Ho on InGaP₂(110)", "semiconductor": "InGaP2", "semiconductor_face": "(110)", "contact": "Ho", "contact_structure": "hcp", "contact_space_group": "P6_3/mmc", "spin": "none, so any magnetic order is left out", "terminating_element": null, "segregated_element": null, "method": "Periodic cells of alternating semiconductor and contact, each with two interfaces and its own orientation of the contact, which takes the strain. The learned potential PET-MAD chose each cell's endings and arrangement. Our DFT code then relaxed all but the semiconductor's middle in r²SCAN (PAW, 480 eV). A barrier joins r²SCAN's Fermi level to the bulk's HSE06 band edges through the electrostatic potential in that middle, with spin–orbit coupling in the valence edge. It and the interface energy are means of the cell's two interfaces. The interface energy is against the bulk semiconductor and the strained contact, whose strain energy is the learned potential's, at the chemical potentials given, which are in the middle of any range that is left free, and against the pure element for any added atoms. That with no reservoir has each cell at the potentials that favour it least, of those that the two crystals allow with the difference between the two mixed elements held as given. A relaxation has settled once its forces are under 0.12 eV/Å and the next step promises under 0.03 eV, or once they are under 0.35 eV/Å and two steps have gained under 0.03 eV.", "check_against_measurements": {"summary": "The calculated electron barriers were compared with 84 published values, for cleanly laid metals and a few silicides on 16 semiconductors, and their difference between two semiconductors under one contact was 0.42 eV off (root mean square), or 0.38 eV without two partly finished cases. Diamond, SiC, GaN and ZnO were then set aside, as their barriers had been 0.6 to 1.2 eV off in separate checks of changing the contact, and on the other eleven it was 0.30 eV off, against 0.58 eV for predicting none, with barriers that were 0.16 eV too low on average, and nearly 0.4 eV on ZnS, ZnTe and CdTe. The difference between two contacts on one III–V crystal was worse than predicting none, and so was that between two nitrides or other such compounds on Si or Ge. On Ge, counting a later comparison, six of the seven contacts that were calculated under 0.35 eV measure 0.49 to 0.60. The ordered alloys, InAs, GaSb, AlSb, AlP, BP, BAs, BeTe, CdSe, the polar faces of CdS, compound contacts on any of these but Si and Ge, hole barriers, interface energies and the effect of changing the face are unchecked.", "properties": {"electron barrier": {"bar": "missed, with an error in a change of 0.42 eV, against a bar of 0.40 and 1.50 for predicting no change, once two partly finished cases are counted", "least_change_taken_as_resolved": "0.45 eV"}}, "failed": {"a barrier's change between two contacts on one III–V crystal": "an error in a change of 0.22 eV, against a bar of 0.40 and 0.17 for predicting no change", "a barrier's change between two nitrides or other such compounds on Si or Ge": "an error in a change of 0.36 eV, against a bar of 0.40 and 0.26 for predicting no change"}}, "known_limit": "Where our DFT code holds a lanthanide's 4f shell in the core, it uses pslibrary's PAW files with an added f projector. That projector was set by agreement with VASP, so a repeat in VASP isn't wholly independent.", "notes": ["the 4f electrons of Ho are held in the core, as for a trivalent atom", "every interface is clean and at 0 K; the search lets the outer 3 to 4 Å of each crystal mix, which for a reactive metal can take up most or all of the contact, as that may be only 11 Å thick", "the search is short and can miss the lowest arrangement, and the barriers have no image lowering or band bending", "the k-mesh is shifted to leave out the zone's centre, so states at a band's very edge aren't sampled; a negative barrier means that the Fermi level lies in the band, and its size is rough", "VASP supplied the band edges' small steps from the k-mesh to the true extrema, and the spin–orbit shift", "the learned potential was given Y in place of Ho", "the two mixed elements' chemical potentials differ as the energies of formation of InP and GaP do, or as nearly as the contact allows", "InGaP₂ is an ordered crystal, which stands for the alloy with equal parts"], "caution": "Some of these results are doubtful; see the notes after them.", "electron_barrier_eV": 1.05, "hole_barrier_eV": 0.69, "hse06_band_gap_eV": 1.73, "interface_energy_J_per_m2": -4.12, "interface_energy_with_no_reservoir_J_per_m2": -3.82, "values_are": "means over the cells", "cells_without_a_result": 0, "barrier_standard_error_eV": 0.62, "barrier_standard_error_is": "from the difference between a cell's two interfaces", "chemical_potentials_against_the_elements_eV": {"In": -0.35, "Ga": -0.64, "P": -0.35, "Ho": 0.0}, "cells": [{"contact_face": "(10-11)", "contact_strains_percent": [5.7, -6.0], "area_angstrom2": 45.7, "formula": "Ga12Ho21In11P28", "electron_barrier_eV": 1.05, "hole_barrier_eV": 0.69, "interface_energy_J_per_m2": -4.12, "rough_electron_barriers_at_the_semiconductors_upper_and_lower_faces_from_the_field_in_its_middle_eV": [1.67, 0.42], "depth_of_the_deepest_atom_whose_bonding_differs_from_the_bulks_angstrom": 3.8, "k_mesh": [4, 4, 1], "largest_force_eV_per_angstrom": 0.1, "relaxation_settled": true, "thickest_mixed_layer_angstrom": 6.5, "contact_atoms": 21, "contact_atoms_over_3.6_angstrom_from_the_semiconductors": 1, "structure_from_the_learned_potential": {"lattice_angstrom": [[4.002, 5.714, 0.0], [-4.002, 5.714, 0.0], [-0.605, 1.773, 38.586]], "species": ["Ho", "Ho", "P", "Ho", "Ho", "Ho", "P", "P", "Ho", "Ga", "Ho", "P", "P", "Ho", "Ga", "Ho", "P", "In", "In", "P", "Ga", "P", "Ga", "P", "P", "In", "P", "In", "Ga", "P", "Ga", "P", "P", "In", "P", "In", "Ga", "P", "Ga", "P", "P", "In", "P", "In", "Ga", "P", "Ga", "P", "P", "P", "In", "In", "Ga", "Ga", "P", "P", "Ho", "Ho", "Ho", "Ho", "P", "P", "Ho", "Ho", "P", "In", "Ho", "Ho", "Ho", "Ho", "Ho", "Ho"], "cartesian_positions_angstrom": [[-2.525, 7.062, -17.515], [-5.744, 5.743, -16.904], [-0.745, 2.666, -16.323], [-0.899, 5.3, -15.326], [1.504, 8.192, -14.137], [-1.999, 8.72, -14.418], [-3.747, 4.734, -15.143], [-0.92, 6.572, -12.872], [0.393, -0.057, -12.525], [1.219, 5.509, -13.318], [-0.635, 3.94, -11.037], [2.026, 4.003, -11.718], [-1.687, 1.541, -11.756], [-0.163, 8.05, -10.678], [-2.689, 5.747, -9.715], [2.252, 5.652, -9.464], [0.123, 10.143, -7.969], [-2.26, 8.194, -8.244], [2.042, 8.461, -8.173], [0.02, 4.523, -8.158], [4.002, 5.714, -6.003], [-2.001, 7.021, -6.003], [0.0, 5.714, -6.003], [2.001, 7.021, -6.003], [0.0, 10.119, -4.002], [2.001, 2.857, -4.002], [0.0, 4.406, -4.002], [-2.001, 2.857, -4.002], [4.002, 5.714, -2.001], [-2.001, 7.021, -2.001], [0.0, 5.714, -2.001], [2.001, 7.021, -2.001], [0.0, 10.119, 0.0], [2.001, 2.857, 0.0], [0.0, 4.406, 0.0], [-2.001, 2.857, 0.0], [4.002, 5.714, 2.001], [-2.001, 7.021, 2.001], [0.0, 5.714, 2.001], [2.001, 7.021, 2.001], [0.0, 10.119, 4.002], [2.001, 2.857, 4.002], [0.0, 4.406, 4.002], [-2.001, 2.857, 4.002], [4.002, 5.714, 6.003], [-2.001, 7.021, 6.003], [0.0, 5.714, 6.003], [2.001, 7.021, 6.003], [0.003, 10.08, 7.937], [-0.0, 4.364, 7.933], [1.99, 8.434, 8.146], [-2.011, 8.437, 8.147], [0.042, 5.93, 9.717], [0.066, 11.662, 9.703], [2.014, 4.924, 11.097], [-1.95, 4.925, 11.149], [2.068, 7.8, 11.33], [-1.941, 7.759, 11.335], [0.081, 4.975, 13.102], [-0.038, 10.692, 12.993], [0.085, 2.099, 13.297], [0.07, 7.854, 13.274], [2.079, 7.69, 15.225], [-1.885, 7.949, 15.274], [2.062, 4.96, 15.227], [-0.506, 5.02, 16.322], [0.506, 10.677, 16.5], [1.866, 4.955, 18.279], [-0.231, 2.148, 18.355], [0.235, 8.039, 18.614], [-1.489, 5.408, 19.428], [-0.105, 10.593, 21.23]]}, "structure_relaxed_in_r2scan": {"lattice_angstrom": [[4.002, 5.714, 0.0], [-4.002, 5.714, 0.0], [-0.627, 2.344, 38.165]], "species": ["Ho", "Ho", "P", "Ho", "Ho", "Ho", "P", "P", "Ho", "Ga", "Ho", "P", "P", "Ho", "Ga", "Ho", "P", "In", "In", "P", "Ga", "P", "Ga", "P", "P", "In", "P", "In", "Ga", "P", "Ga", "P", "P", "In", "P", "In", "Ga", "P", "Ga", "P", "P", "In", "P", "In", "Ga", "P", "Ga", "P", "P", "P", "In", "In", "Ga", "Ga", "P", "P", "Ho", "Ho", "Ho", "Ho", "P", "P", "Ho", "Ho", "P", "In", "Ho", "Ho", "Ho", "Ho", "Ho", "Ho"], "cartesian_positions_angstrom": [[-2.358, 6.454, -17.429], [-5.578, 5.234, -16.605], [-0.546, 2.013, -15.996], [-0.854, 4.679, -15.399], [1.682, 7.71, -13.88], [-1.875, 8.112, -14.389], [-3.608, 4.051, -15.084], [-0.662, 6.087, -12.94], [0.407, -0.473, -12.634], [1.361, 4.941, -13.665], [-0.533, 3.861, -11.117], [2.158, 3.704, -11.781], [-1.216, 1.367, -11.535], [-0.09, 7.713, -10.799], [-2.451, 5.589, -9.689], [2.231, 5.385, -9.525], [0.168, 10.204, -7.972], [-2.037, 8.159, -8.279], [1.907, 8.314, -8.24], [-0.07, 4.444, -8.278], [4.002, 5.714, -6.003], [-2.001, 7.021, -6.003], [0.0, 5.714, -6.003], [2.001, 7.021, -6.003], [0.0, 10.119, -4.002], [2.001, 2.857, -4.002], [0.0, 4.406, -4.002], [-2.001, 2.857, -4.002], [4.002, 5.714, -2.001], [-2.001, 7.021, -2.001], [0.0, 5.714, -2.001], [2.001, 7.021, -2.001], [0.0, 10.119, 0.0], [2.001, 2.857, 0.0], [0.0, 4.406, 0.0], [-2.001, 2.857, 0.0], [4.002, 5.714, 2.001], [-2.001, 7.021, 2.001], [0.0, 5.714, 2.001], [2.001, 7.021, 2.001], [0.0, 10.119, 4.002], [2.001, 2.857, 4.002], [0.0, 4.406, 4.002], [-2.001, 2.857, 4.002], [4.002, 5.714, 6.003], [-2.001, 7.021, 6.003], [0.0, 5.714, 6.003], [2.001, 7.021, 6.003], [-0.013, 10.086, 7.942], [0.008, 4.365, 7.941], [1.996, 8.457, 8.162], [-2.001, 8.421, 8.193], [0.024, 5.911, 9.716], [-0.003, 11.673, 9.684], [2.0, 4.813, 11.087], [-2.007, 4.83, 11.162], [1.999, 7.719, 11.333], [-1.989, 7.659, 11.334], [0.061, 4.894, 12.986], [-0.104, 10.61, 12.948], [0.014, 2.023, 13.214], [0.018, 7.779, 13.259], [2.045, 7.552, 15.165], [-1.994, 7.838, 15.184], [1.968, 4.851, 15.099], [-0.672, 4.799, 16.125], [0.361, 10.465, 16.426], [1.742, 4.951, 18.035], [-0.153, 1.905, 18.18], [-0.217, 7.848, 18.549], [-1.428, 4.819, 19.334], [-0.062, 10.555, 20.893]]}}], "notes_on_the_results": {"notes": ["in cell 1 the two interfaces together are rich in the semiconductor's anions, as the search could choose among a face's endings and add atoms; a real contact with fewer to draw on could have another barrier", "at hole barriers under 0.21 eV the Fermi level is inside r²SCAN's own valence band, whose holes may hold the barrier up", "in its cell the two crystals have mixed, so the interface isn't abrupt: the barrier there is that of the mixed layer found, and not of the contact's own crystal and face, and the interface energy includes the heat of that reaction, as far as this thin cell and short search let it go", "the search could add or remove atoms at the chemical potentials given, as if from a reservoir, and the interface energy includes what that gained; had the two crystals been their only source, with pure elements left over or the alloy's proportions shifted, the same cells would give −3.82 J/m², or less if those elements reacted in turn", "in cell 1 the thin contact has sheared, changed its structure or lost its order, as most atoms in its middle have left its crystal's sites, and the interface energy includes what that gained"]}, "run_times": ["structure search with the learned potential PET-MAD, 3 runs (72 to 207 atoms): 490 to 1,287 s each on 16 vCPUs (AMD EPYC).", "r²SCAN relaxation in our DFT code (72 atoms): 207 s on 16 vCPUs (AMD EPYC).", "r²SCAN single point in our DFT code (72 atoms): 173 s on 16 vCPUs (AMD EPYC)."]}